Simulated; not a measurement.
{"formula": "Ba2ErInS5", "space_group": "Cmc2_1", "property": "Bader charges", "method": {"name": "r²SCAN+rVV10, with Bader's analysis of the density", "program": "our DFT code", "known_error": "In our tests on ten compounds of lanthanides with 4f in the core, our DFT code's charge on the lanthanide was 0.03 to 0.08 e higher than VASP's, and no other element's differed by more."}, "notes": ["Sites are numbered by element in the order of the structure's list, and are given only where an element's atoms differ by 0.05 e or more.", "A Bader charge is not an oxidation state: in a salt it's usually smaller, and in an alloy it also counts how the atoms share the space.", "Our own script averages the atoms' charges, and gives any maximum of the density on a bond between two like atoms of a non-metal or metalloid to those atoms.", "The remaining notes are on the crystal's structure and ground state.", "Er is calculated as trivalent, with its 4f electrons held in the core, so their moment and levels are left out. Its PAW file is pslibrary's, regenerated with an added f projector that was set by agreement with VASP.", "The gap in r²SCAN+rVV10 is usually too narrow, but the 4f levels that are left out, above all Pr's and Tb's, can really lie inside a wide gap, and make the real one narrower still."], "structure": {"cell": {"a": 4.098, "b": 17.943, "c": 12.866}, "sites": [["Ba", "4a", 0, 0.1156, 0], ["Ba", "4a", 0, 0.1347, 0.3709], ["Er", "4a", 0, 0.2121, 0.6645], ["In", "4a", 0, 0.4508, 0.2407], ["S", "4a", 0, 0.052, 0.6312], ["S", "4a", 0, 0.2895, 0.0287], ["S", "4a", 0, 0.3145, 0.3076], ["S", "4a", 0, 0.3566, 0.6822], ["S", "4a", 0, 0.4947, 0.911]], "relaxed_in": "r²SCAN+rVV10", "starting_structure": "a calculated one from the Alexandria database"}, "values": {"mean_charges_e": {"Ba": 1.49, "Er": 1.95, "In": 1.3, "S": -1.25}, "charges_of_unlike_sites_e": {"S1": -1.04, "S2": -1.36, "S3": -1.31, "S4": -1.37, "S5": -1.15}, "mean_basin_volumes_Å3": {"Ba": 25.8, "Er": 15.1, "In": 17.9, "S": 30.4}}, "ground_state": {"method": "r²SCAN+rVV10", "program": "our DFT code", "energy_above_hull_meV_per_atom": 5, "magnetic_order_without_4f_moments": "none"}, "run_times": {"this_property": ["Our DFT code, r²SCAN+rVV10 single point with Bader charges (18 atoms, 120 k-points): 16 s on 16 vCPUs (AMD EPYC)."]}}